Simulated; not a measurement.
{"formula": "AcCuSb2", "space_group": "P4/nmm", "property": "electric field gradients and quadrupole couplings", "method": {"name": "r²SCAN+rVV10", "program": "dft", "known_error": "In our tests on 74 crystals, 83 quadrupole couplings of various elements lay typically 10% from the measured ones, and within 25% four times in five, though small ones can be far off."}, "notes": ["The gradients are for atoms at rest. Vzz is the tensor's principal value of largest size. A coupling is the size of eQVzz/h, for the isotope's tabulated quadrupole moment Q (Stone, IAEA, INDC(NDS)-0833, 2021). A site's number counts its element's sites in the structure's order.", "Spin–orbit coupling is left out, which can move the gradients at and beside Sb. In our tests it moved some heavy elements' by next to nothing, and Bi's in Bi₂Se₃ by over half.", "We haven't compared a gradient at Ac with measurement, so the known error doesn't cover it."], "caution": "Some of these results are doubtful; see the notes after them.", "values": {"sites": {"Ac": {"Vzz_1e21_V_per_m2": 1.86, "asymmetry": 0.0}, "Cu": {"Vzz_1e21_V_per_m2": -0.04, "asymmetry": 0.0, "Vzz_axis": "along c", "isotope": "63Cu", "quadrupole_coupling_size_MHz": 0.225, "highest_NQR_line_MHz": 0.113}, "Sb1": {"Vzz_1e21_V_per_m2": -43.4, "asymmetry": 0.0, "isotope": "121Sb", "quadrupole_coupling_size_MHz": 570, "highest_NQR_line_MHz": 171}, "Sb2": {"Vzz_1e21_V_per_m2": null}}}, "structure": {"origin_choice": 2, "cell": {"a": 4.426, "c": 10.855}, "sites": [["Ac", "2c", 0.25, 0.25, 0.2488], ["Cu", "2a", 0.75, 0.25, 0], ["Sb", "2b", 0.75, 0.25, 0.5], ["Sb", "2c", 0.25, 0.25, 0.8636]], "relaxed_in": "r²SCAN+rVV10", "starting_structure": "a calculated one from the Open Quantum Materials Database"}, "ground_state": {"method": "r²SCAN+rVV10", "program": "dft", "energy_above_hull_meV_per_atom": 0, "magnetic_order": "none"}, "notes_on_the_results": {"notes": ["In 10²¹ V/m², Vzz comes out as +0.05 (asymmetry 0.00) at Sb2. That isn't given as a value, since it changes much with the k-points.", "At Cu, a coarser mesh of k-points changes the gradient by 36%.", "By Löwdin's projections, Cu's d orbitals hold 9.77 electrons, and dxy + dx²−y² − (dxz + dyz)/2 − dz² is +0.02, with z along the axis of Vzz. These counts move charge from anions to cations, so they compare only between sites with like neighbours, and to about 0.03 electron. A positive imbalance makes Vzz more positive, but uneven p orbitals, which aren't counted, often outweigh it.", "At Ac and Sb1, a coarser mesh of k-points may change the gradient by up to a quarter, or by 0.04 × 10²¹ V/m² where it is small."]}, "run_times": {"this_property": ["r²SCAN+rVV10 single point with electric field gradients, 2 runs (8 atoms): 18 s (800 k-points) and 38 s (1,960 k-points) on 16 vCPUs (Intel Xeon).", "r²SCAN+rVV10 single point (8 atoms, 384 k-points): 62 s on 4 vCPUs (Intel Xeon).", "Together these used 19 vCPU-minutes."]}}